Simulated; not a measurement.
{"material": "A free film of polar orthorhombic (Pca2₁) HfO2 with (111) faces, 6 layers of cations thick, at its crystal's own lattice, with 1 × (OH⁻ added on the polarisation's positive face and H⁺ added on its negative one) in the cell, doped with 1 × (2 Al for Hf and 1 O vacancy) in the cell", "series": ["A free film of HfO2, 6 layers of cations thick, with 4 in each, at its crystal's own lattice, doped with 1 × (2 Al for Hf and 1 O vacancy) in the cell. What changes is the phase and its face.", "A free film of polar orthorhombic (Pca2₁) HfO2 with (111) faces, 6 layers of cations thick, at its crystal's own lattice, with 1 × (OH⁻ added on the polarisation's positive face and H⁺ added on its negative one) in the cell, doped with 1 × (a dopant's neutral group) in the cell. What changes is the dopant.", "A free film of a compound in the phase polar orthorhombic (Pca2₁) with (111) faces, 6 layers of cations thick, at its crystal's own lattice, with 1 × (OH⁻ added on the polarisation's positive face and H⁺ added on its negative one) in the cell, doped with 1 × (2 Al for the host's cation and 1 O vacancy) in the cell. What changes is the compound."], "method": "Plane-wave PAW DFT in VASP 6.6.1, with static nuclei and a 600 eV cutoff, on a neutral periodic film of Hf22Al2O48H2 with 14 Å of vacuum and a dipole correction. It was cut from the crystal's r²SCAN+rVV10 structure (indexed on a cell of 5.225, 5.015 and 5.038 Å at 90.0°, 90.0° and 90.0°), with a face of 7.108 × 7.242 Å at 60.8°. Energies are on a 1×2 k-mesh that is shifted off Γ. Levels are on a 2×2 one with Γ, which can miss a band's edge, and so are HSE06's energies, as differences from r²SCAN+rVV10's. One-shot HSE06 is HSE06's energy and levels on r²SCAN+rVV10's orbitals, without self-consistency. There is no vibrational energy, substrate or electrode. The cell has 24 cation sites, 4 in each layer, so the dopants aren't dilute. At each depth the learned potential PET-MAD, with an electrostatic term of ours, searched their sites and surroundings, from the undoped film's r²SCAN+rVV10 structure. The dopants stay in the named layers of cations, or for an anion beside them, and anything that only balances their charge may lie about a layer further. The middle is only 2 layers under a face's, so it isn't the bulk. It is both central layers, which dopants may share, so the sign of the vacuum's step there can depend on which the search took. The faces' water and hydroxyls start as in the undoped film. Their protons may move, and their O may be replaced or taken, but they weren't otherwise searched again. A vacancy is the undoped film's site that ends empty, so one at an adsorbed water's or hydroxyl's place means that this has filled the vacancy in the lattice. r²SCAN+rVV10 relaxed the lowest few, with every atom free and steps from PET-MAD, and the other functionals' values are single points on the lowest that keeps the phase, or failing that the lowest. For the solution energy the undoped film takes up 2 cations of corundum and gives off 2 cations of monoclinic HfO2. By our own mark, a doped film keeps its phase if the bonds of the half of its cations that lie furthest from the dopants are, as vectors, within 0.16 Å of the undoped film's on average.", "known_errors": ["r²SCAN+rVV10's segregation energies, against 4 estimated from annealed surfaces (Y in ZrO2 and Al2O3, Ca in MgO and Mg in Al2O3): 143% off on average (our mark is 50%), and 3 are too large in size; 4 of 4 have the right sign. This missed our marks. Their trends across dopants, and the solution energies, are unchecked.", "The crystals' ionisation energies in HSE06, one-shot or self-consistent, against 9 from photoemission on oxides and GaN: 7% off on average (our mark is 10%), and 3 are too large in size; the changes between them are 71% off (mark 50%), and 24 of 27 go the right way. This missed our marks.", "A search with twice the effort, from another seed, found a lower form, by over 0.05 eV a cell, in 3 of 35 of the dopants' depths that keep their phase. The largest gain was 1.05 eV a cell, or 70% of their mean solution energy.", "With hydrogen on the faces, the levels depend on which of several nearly tied arrangements is lowest. In 33 of our first 94 watered films with several forms, those within 0.1 eV of each other differed by over 0.5 eV in the vacuum's step, and by up to 1.9 eV, or 30% of an ionisation energy.", "In PBEsol, Quantum ESPRESSO's energies for each area differ from VASP's by 1.1% on average, in 82 of our bare films.", "On average over the 348 of our bare HfO2 films that had both, one-shot HSE06 differs from self-consistent HSE06 by 0.3% in the energy for each area, +0.05 eV (+0.6%) in the ionisation energy and +0.13 eV (+2.5%) in the gap.", "Another code, our DFT code, with its own PAW files, puts the polar, antipolar and tetragonal crystals' r²SCAN+rVV10 energies over the monoclinic's within 2.1 meV per cation of VASP's, and within 3.5%.", "A dopant's own empty level may be further off. One-shot gaps are wider than self-consistent ones by 10% in TiO2, 32% in CeO2, and within 5% of them in our other compounds that had both.", "A doped film often has several nearly tied forms, and which is lowest can change the vacuum's step by 1 eV, or as much as its whole size."], "doubts": ["Some of these results are doubtful; see the notes after them."], "thickness_at_the_crystal's_density_nm": 1.76, "the_polarisation's_positive_face": "bottom", "segregation_energy_eV_per_Al": {"about": "The film's energy with the dopants there, over that with them in its middle.", "in the top layer": {"r²SCAN+rVV10": -0.808, "r²SCAN": -0.778, "PBEsol": -0.672, "LDA": -0.701, "one-shot HSE06": -0.786, "methods_agree_on_the_sign": "yes"}, "in the bottom layer": {"r²SCAN+rVV10": -0.99, "r²SCAN": -0.958, "PBEsol": -0.848, "LDA": -0.884, "one-shot HSE06": -1.005, "methods_agree_on_the_sign": "yes"}}, "about_the_edges": "Against the vacuum beside each face. The film's own edges are its last filled and first empty levels, wherever in the film they lie.", "the_undoped_film's_own_edges_eV": {"r²SCAN+rVV10": {"top": {"ionisation_energy": 5.96, "electron_affinity": 1.56}, "bottom": {"ionisation_energy": 6.52, "electron_affinity": 2.12}, "gap": 4.4}, "one-shot HSE06": {"top": {"ionisation_energy": 6.73, "electron_affinity": 1.07}, "bottom": {"ionisation_energy": 7.29, "electron_affinity": 1.63}, "gap": 5.66}}, "about_the_sites": "Coordinations are Hoppe's effective ones, with their weighted bond lengths, and charges are Bader's. A vacancy's place is the undoped film's O site that is left over when the others are paired with the doped film's anions. Those often move so that two or more sites share the vacancy, and another of them, a few Å away, could then as well have been given.", "with_the_dopants": {"in the top layer": {"search": "PET-MAD relaxed 1391 starts, of which 0 left the phase, and r²SCAN+rVV10 relaxed 3. Of PET-MAD's starts, 5 came from the forms that like dopants or hosts take. The others ended +0.16 and +0.17 eV from this one.", "r²SCAN+rVV10_change_in_the_bonds_far_from_them_A": 0.0, "that_change_in_each_layer_from_the_top_A": [0.69, 0.12, 0.03, 0.01, 0.0, 0.0], "solution_energy_eV_per_Al": {"r²SCAN+rVV10": 0.665, "r²SCAN": 0.613, "PBEsol": 0.624, "LDA": 0.701, "one-shot HSE06": 0.563, "methods_agree_on_the_sign": "yes"}, "change_from_the_undoped_film_in_the_top's_vacuum_over_the_bottom's_eV": {"r²SCAN+rVV10": 0.94, "r²SCAN": 0.95, "PBEsol": 0.91, "LDA": 0.91}, "the_film's_own_edges_eV": {"r²SCAN+rVV10": {"top": {"ionisation_energy": 6.91, "electron_affinity": 2.72}, "bottom": {"ionisation_energy": 6.52, "electron_affinity": 2.34}, "gap": 4.19}, "one-shot HSE06": {"top": {"ionisation_energy": 7.68, "electron_affinity": 2.3}, "bottom": {"ionisation_energy": 7.29, "electron_affinity": 1.91}, "gap": 5.38}}, "r²SCAN+rVV10_sites": [{"what": "Al", "depth_under_the_top_layer_A": 0.34, "coordination": 4.0, "bond_A": 1.77, "bader_charge_e": 2.48}, {"what": "Al", "depth_under_the_top_layer_A": -0.23, "distances_to_those_before_A": [2.97], "coordination": 4.0, "bond_A": 1.81, "bader_charge_e": 2.48}, {"what": "O vacancy", "depth_under_the_top_layer_A": -1.42, "distances_to_those_before_A": [2.58, 3.96]}]}, "in the middle": {"search": "PET-MAD relaxed 928 starts, of which 39 left the phase, and r²SCAN+rVV10 relaxed 4. Of PET-MAD's starts, 6 came from the forms that like dopants or hosts take. The others ended -0.14 (out of the phase), +0.29 and +0.32 eV from this one.", "r²SCAN+rVV10_change_in_the_bonds_far_from_them_A": 0.08, "that_change_in_each_layer_from_the_top_A": [0.08, 0.26, 0.53, 0.56, 0.08, 0.02], "solution_energy_eV_per_Al": {"r²SCAN+rVV10": 1.473, "r²SCAN": 1.391, "PBEsol": 1.296, "LDA": 1.402, "one-shot HSE06": 1.349, "methods_agree_on_the_sign": "yes"}, "change_from_the_undoped_film_in_the_top's_vacuum_over_the_bottom's_eV": {"r²SCAN+rVV10": -0.15, "r²SCAN": -0.14, "PBEsol": -0.14, "LDA": -0.14}, "the_film's_own_edges_eV": {"r²SCAN+rVV10": {"top": {"ionisation_energy": 5.81, "electron_affinity": 1.46}, "bottom": {"ionisation_energy": 6.51, "electron_affinity": 2.16}, "gap": 4.35}, "one-shot HSE06": {"top": {"ionisation_energy": 6.58, "electron_affinity": 1.03}, "bottom": {"ionisation_energy": 7.28, "electron_affinity": 1.74}, "gap": 5.54}}, "r²SCAN+rVV10_sites": [{"what": "Al", "depth_under_the_top_layer_A": 8.68, "coordination": 4.6, "bond_A": 1.845, "bader_charge_e": 2.51}, {"what": "Al", "depth_under_the_top_layer_A": 5.8, "distances_to_those_before_A": [5.02], "coordination": 4.2, "bond_A": 1.847, "bader_charge_e": 2.51}, {"what": "O vacancy", "depth_under_the_top_layer_A": 8.49, "distances_to_those_before_A": [2.2, 3.31]}]}, "in the bottom layer": {"search": "PET-MAD relaxed 1410 starts, of which 0 left the phase, and r²SCAN+rVV10 relaxed 3. Of PET-MAD's starts, 3 came from the forms that like dopants or hosts take. The others ended +0.08 and +0.14 eV from this one.", "r²SCAN+rVV10_change_in_the_bonds_far_from_them_A": 0.0, "that_change_in_each_layer_from_the_top_A": [0.0, 0.0, 0.01, 0.02, 0.13, 0.92], "solution_energy_eV_per_Al": {"r²SCAN+rVV10": 0.482, "r²SCAN": 0.433, "PBEsol": 0.448, "LDA": 0.518, "one-shot HSE06": 0.344, "methods_agree_on_the_sign": "yes"}, "change_from_the_undoped_film_in_the_top's_vacuum_over_the_bottom's_eV": {"r²SCAN+rVV10": -0.29, "r²SCAN": -0.3, "PBEsol": -0.24, "LDA": -0.23}, "the_film's_own_edges_eV": {"r²SCAN+rVV10": {"top": {"ionisation_energy": 6.08, "electron_affinity": 1.56}, "bottom": {"ionisation_energy": 6.92, "electron_affinity": 2.41}, "gap": 4.51}, "one-shot HSE06": {"top": {"ionisation_energy": 6.88, "electron_affinity": 1.07}, "bottom": {"ionisation_energy": 7.72, "electron_affinity": 1.91}, "gap": 5.81}}, "r²SCAN+rVV10_sites": [{"what": "Al", "depth_under_the_top_layer_A": 14.33, "coordination": 3.9, "bond_A": 1.786, "bader_charge_e": 2.47}, {"what": "Al", "depth_under_the_top_layer_A": 14.36, "distances_to_those_before_A": [2.96], "coordination": 3.9, "bond_A": 1.81, "bader_charge_e": 2.49}, {"what": "O vacancy", "depth_under_the_top_layer_A": 16.02, "distances_to_those_before_A": [3.63, 3.28]}]}}, "r²SCAN+rVV10_structure_with_the_dopants_in_the_bottom_layer": {"cell_A": [[7.108, 0.0, 0.0], [3.538, 6.319, 0.0], [0.0, 0.0, 32.8]], "fractional_positions": {"H": "0.6274 0.6135 0.7863; 0.7652 0.8501 0.2137", "O": "0.5802 0.5672 0.7629; 0.0708 0.2736 0.7520; 0.6445 0.1679 0.7452; 0.1264 0.6438 0.7436; 0.4773 0.9467 0.7310; 0.0041 0.9939 0.7064; 0.4665 0.4893 0.6963; 0.8410 0.5785 0.6951; 0.2650 0.2581 0.6714; 0.7322 0.9577 0.6618; 0.3236 0.8510 0.6585; 0.8074 0.3013 0.6546; 0.1370 0.6458 0.6394; 0.6646 0.6712 0.6169; 0.1295 0.1678 0.6074; 0.5102 0.2588 0.6048; 0.9185 0.9420 0.5810; 0.3862 0.6490 0.5732; 0.9849 0.5335 0.5696; 0.4679 0.9865 0.5645; 0.7971 0.3288 0.5498; 0.3255 0.3541 0.5271; 0.7888 0.8479 0.5170; 0.1668 0.9454 0.5155; 0.5784 0.6243 0.4918; 0.0453 0.3340 0.4837; 0.6450 0.2171 0.4797; 0.1285 0.6694 0.4750; 0.4563 0.0132 0.4611; 0.9846 0.0388 0.4381; 0.4496 0.5303 0.4282; 0.8260 0.6287 0.4255; 0.2350 0.3009 0.4017; 0.6985 0.0248 0.3937; 0.3097 0.9025 0.3911; 0.7905 0.3540 0.3842; 0.1131 0.7008 0.3740; 0.6504 0.7224 0.3493; 0.4499 0.3389 0.3376; 0.1141 0.1996 0.3334; 0.9040 0.0033 0.3128; 0.3639 0.7225 0.3074; 0.9645 0.5906 0.3043; 0.5207 0.0312 0.2939; 0.7335 0.3809 0.2792; 0.3403 0.4480 0.2518; 0.1156 0.9835 0.2468; 0.8261 0.7597 0.2370", "Hf": "0.3151 0.3044 0.7292; 0.3200 0.7785 0.7219; 0.8069 0.3244 0.7216; 0.8057 0.8551 0.7203; 0.9989 0.9828 0.6378; 0.9831 0.4721 0.6367; 0.4783 0.5220 0.6327; 0.4644 0.0139 0.6289; 0.6595 0.6628 0.5490; 0.6474 0.1518 0.5451; 0.1358 0.2099 0.5431; 0.1250 0.6960 0.5398; 0.3183 0.3457 0.4589; 0.3070 0.8362 0.4568; 0.7951 0.8913 0.4530; 0.7854 0.3811 0.4499; 0.9813 0.0268 0.3711; 0.9789 0.5110 0.3656; 0.4539 0.5858 0.3655; 0.4473 0.0640 0.3580; 0.6540 0.7095 0.2852; 0.1178 0.7264 0.2700", "Al": "0.9976 0.1633 0.2863; 0.5370 0.2770 0.2856"}}, "notes_on_the_results": {"doubts": ["With the host's own atoms put back, the film with the dopants in the top layer relaxes in PET-MAD to 0.69 eV over the undoped film, so its values probably include a lasting rearrangement of the host or its protons.", "The film with the dopants in the middle is only metastable. Another, in which the bonds far from them change by 0.19 Å, lies 0.14 eV a cell lower in r²SCAN+rVV10. No barrier towards the lower film was calculated, so this one may only rest on a shoulder on the way there.", "With the host's own atoms put back, the film with the dopants in the bottom layer relaxes in PET-MAD to 0.78 eV over the undoped film, so its values probably include a lasting rearrangement of the host or its protons.", "The undoped film may have such a lower form too, whether or not its own record has found one, so this doesn't show that the dopants cause it."]}, "run_times": ["a crystal's r²SCAN+rVV10 relaxation in VASP, with steps from PET-MAD, 2 runs (10 to 12 atoms): 385 to 430 s each on 8 vCPUs (AMD EPYC).", "a search of the faces with the learned potential PET-MAD, 4 runs (72 to 75 atoms): 297 to 777 s each on 16 vCPUs (AMD EPYC, Intel Xeon).", "a film's r²SCAN+rVV10 relaxation in VASP, with steps from PET-MAD, 13 runs (74 to 75 atoms): 922 to 2,675 s each on 16 vCPUs (AMD EPYC, Intel Xeon).", "a search of the dopants' sites with the learned potential PET-MAD, 16 runs (74 atoms): 254 to 995 s each on 32 vCPUs (AMD EPYC, Intel Xeon).", "a search of the dopants' sites with the learned potential PET-MAD, 4 runs (74 atoms): 34 to 135 s each on 8 vCPUs (AMD EPYC, Intel Xeon).", "a film's single points in VASP, in r²SCAN+rVV10, r²SCAN, PBEsol and the LDA, with Bader's charges by critic2, 4 runs (74 to 75 atoms): 1,443 to 1,722 s each on 16 vCPUs (AMD EPYC, Intel Xeon).", "a film's one-shot HSE06 single point in VASP, after one in r²SCAN+rVV10, 4 runs (74 to 75 atoms): 1,016 to 1,415 s each on 32 vCPUs (AMD EPYC, Intel Xeon).", "a crystal's single points in VASP, in r²SCAN+rVV10, r²SCAN, PBEsol and the LDA, with Bader's charges by critic2, 2 runs (10 to 12 atoms): 207 to 283 s each on 8 vCPUs (AMD EPYC).", "a crystal's one-shot HSE06 single point in VASP, after one in r²SCAN+rVV10, 3 runs (10 to 12 atoms): 135 to 188 s each on 8 vCPUs (AMD EPYC).", "a crystal's r²SCAN+rVV10 relaxation in VASP, with steps from PET-MAD (12 atoms): 473 s on 16 vCPUs (AMD EPYC).", "a crystal's single points in VASP, in r²SCAN+rVV10, r²SCAN, PBEsol and the LDA, with Bader's charges by critic2 (12 atoms): 176 s on 16 vCPUs (AMD EPYC)."]}